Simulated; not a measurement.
{"formula": "HgZn3O4", "space_group": "Pmn2_1", "property": "Raman spectrum", "method": {"name": "harmonic modes at Γ, from force constants, Born charges and Raman tensors by perturbation theory in r²SCAN, with Placzek's formula for a powder's areas at 532 nm and 300 K, off resonance", "program": "The DFT code, with our own scripts for the modes, their symmetries and their areas", "known_error": "In our tests on 40 insulators, half of 110 measured Raman lines were met within 1.4%, and nine in ten within 7%."}, "notes": ["Strongest means of largest area. Widths aren't calculated, and a narrow line may stand taller.", "Only a few kinds of bond are examined in naming a mode's motion, so it may also stretch others.", "Polar modes are given at their transverse frequencies, with only the Raman area that is scattered within about 15 cm⁻¹ of those. Their longitudinal and oblique waves scatter at other frequencies, and are left out of the lines, the total and the shares.", "Stability away from Γ wasn't calculated.", "The values leave out spin–orbit coupling.", "The remaining notes are on the crystal's structure and ground state.", "The ground state's two gaps alone don't show whether spin–orbit coupling has inverted the bands.", "The gap of an oxide of Zn, Cd, In or tetravalent Sn in r²SCAN is often half the real one."], "caution": "Some of these results are doubtful; see the notes after them.", "structure": {"cell": {"a": 6.677, "b": 5.777, "c": 5.411}, "sites": [["Hg", "2a", 0, 0.1637, 0], ["Zn", "2a", 0, 0.8217, 0.4977], ["Zn", "4b", 0.2486, 0.336, 0.4956], ["O", "2a", 0, 0.157, 0.4234], ["O", "2a", 0, 0.7935, 0.861], ["O", "4b", 0.2266, 0.6501, 0.3578]], "relaxed_in": "r²SCAN", "starting_structure": "a calculated one from the Alexandria database"}, "values": {"lines_allowed_by_symmetry": 45, "strongest_line_cm-1": null, "strongest_line_percent_of_area": null, "strongest_line_efficiency_1e-9_per_cm_per_sr": null, "total_efficiency_1e-9_per_cm_per_sr": null, "lines": [{"frequency_cm-1": 44, "symmetry": "A2", "area_percent_of_strongest": null, "kinetic_energy_and_motion": "Hg 84%"}, {"frequency_cm-1": 49, "symmetry": "A1", "area_percent_of_strongest": null, "kinetic_energy_and_motion": "Hg 86%"}, {"frequency_cm-1": 57, "symmetry": "B2", "area_percent_of_strongest": null, "kinetic_energy_and_motion": "Hg 93%"}, {"frequency_cm-1": 70, "symmetry": "B1", "area_percent_of_strongest": null, "kinetic_energy_and_motion": "Hg 46%, Zn 44%"}, {"frequency_cm-1": 79, "symmetry": "A2", "area_percent_of_strongest": null, "kinetic_energy_and_motion": "Zn 85%, O 15%"}, {"frequency_cm-1": 86, "symmetry": "B2", "area_percent_of_strongest": null, "kinetic_energy_and_motion": "Zn 46%, Hg 45%"}, {"frequency_cm-1": 87, "symmetry": "A1", "area_percent_of_strongest": null, "kinetic_energy_and_motion": "Hg 53%, Zn 38%"}, {"frequency_cm-1": 102, "symmetry": "A1", "area_percent_of_strongest": null, "kinetic_energy_and_motion": "Zn 81%"}, {"frequency_cm-1": 113, "symmetry": "A2", "area_percent_of_strongest": null, "kinetic_energy_and_motion": "Zn 88%"}, {"frequency_cm-1": 117, "symmetry": "B1", "area_percent_of_strongest": null, "kinetic_energy_and_motion": "Zn 89%"}, {"frequency_cm-1": 121, "symmetry": "B2", "area_percent_of_strongest": null, "kinetic_energy_and_motion": "Zn 81%"}, {"frequency_cm-1": 143, "symmetry": "A2", "area_percent_of_strongest": null, "kinetic_energy_and_motion": "Zn 88%"}, {"frequency_cm-1": 151, "symmetry": "B1", "area_percent_of_strongest": null, "kinetic_energy_and_motion": "Zn 92%"}, {"frequency_cm-1": 155, "symmetry": "A1", "area_percent_of_strongest": null, "kinetic_energy_and_motion": "Zn 92%"}, {"frequency_cm-1": 187, "symmetry": "A2", "area_percent_of_strongest": null, "kinetic_energy_and_motion": "Zn 85%"}, {"frequency_cm-1": 204, "symmetry": "B2", "area_percent_of_strongest": null, "kinetic_energy_and_motion": "Zn 91%"}, {"frequency_cm-1": 209, "symmetry": "B2", "area_percent_of_strongest": null, "kinetic_energy_and_motion": "Zn 92%"}, {"frequency_cm-1": 218, "symmetry": "B1", "area_percent_of_strongest": null, "kinetic_energy_and_motion": "Zn 88%"}, {"frequency_cm-1": 222, "symmetry": "A1", "area_percent_of_strongest": null, "kinetic_energy_and_motion": "Zn 96%"}, {"frequency_cm-1": 232, "symmetry": "A1", "area_percent_of_strongest": null, "kinetic_energy_and_motion": "Zn 94%"}, {"frequency_cm-1": 244, "symmetry": "B2", "area_percent_of_strongest": null, "kinetic_energy_and_motion": "Zn 93%"}, {"frequency_cm-1": 316, "symmetry": "A1", "area_percent_of_strongest": null, "kinetic_energy_and_motion": "O 88%"}, {"frequency_cm-1": 329, "symmetry": "B2", "area_percent_of_strongest": null, "kinetic_energy_and_motion": "O 93%"}, {"frequency_cm-1": 329, "symmetry": "B1", "area_percent_of_strongest": null, "kinetic_energy_and_motion": "O 84%"}, {"frequency_cm-1": 339, "symmetry": "A2", "area_percent_of_strongest": null, "kinetic_energy_and_motion": "O 93%"}, {"frequency_cm-1": 341, "symmetry": "B2", "area_percent_of_strongest": null, "kinetic_energy_and_motion": "O 88%"}, {"frequency_cm-1": 352, "symmetry": "A1", "area_percent_of_strongest": null, "kinetic_energy_and_motion": "O 92%"}, {"frequency_cm-1": 408, "symmetry": "A2", "area_percent_of_strongest": null, "kinetic_energy_and_motion": "O 85%; stretches Zn–O"}, {"frequency_cm-1": 418, "symmetry": "B1", "area_percent_of_strongest": null, "kinetic_energy_and_motion": "O 87%; stretches Zn–O"}, {"frequency_cm-1": 420, "symmetry": "A1", "area_percent_of_strongest": null, "kinetic_energy_and_motion": "O 96%"}, {"frequency_cm-1": 423, "symmetry": "B2", "area_percent_of_strongest": null, "kinetic_energy_and_motion": "O 88%; stretches Zn–O"}, {"frequency_cm-1": 441, "symmetry": "A1", "area_percent_of_strongest": null, "kinetic_energy_and_motion": "O 88%; stretches Zn–O"}, {"frequency_cm-1": 442, "symmetry": "B1", "area_percent_of_strongest": null, "kinetic_energy_and_motion": "O 91%; stretches Zn–O"}, {"frequency_cm-1": 443, "symmetry": "B2", "area_percent_of_strongest": null, "kinetic_energy_and_motion": "O 92%"}, {"frequency_cm-1": 454, "symmetry": "A2", "area_percent_of_strongest": null, "kinetic_energy_and_motion": "O 88%; stretches Zn–O"}, {"frequency_cm-1": 477, "symmetry": "A1", "area_percent_of_strongest": null, "kinetic_energy_and_motion": "O 92%; stretches Zn–O"}, {"frequency_cm-1": 480, "symmetry": "A2", "area_percent_of_strongest": null, "kinetic_energy_and_motion": "O 92%; stretches Zn–O"}, {"frequency_cm-1": 495, "symmetry": "B1", "area_percent_of_strongest": null, "kinetic_energy_and_motion": "O 93%; stretches Zn–O"}, {"frequency_cm-1": 498, "symmetry": "A1", "area_percent_of_strongest": null, "kinetic_energy_and_motion": "O 93%; stretches Zn–O"}, {"frequency_cm-1": 499, "symmetry": "B2", "area_percent_of_strongest": null, "kinetic_energy_and_motion": "O 94%; stretches Zn–O"}, {"frequency_cm-1": 509, "symmetry": "A2", "area_percent_of_strongest": null, "kinetic_energy_and_motion": "O 95%; stretches Zn–O"}, {"frequency_cm-1": 511, "symmetry": "B1", "area_percent_of_strongest": null, "kinetic_energy_and_motion": "O 99%; stretches Zn–O"}, {"frequency_cm-1": 523, "symmetry": "B2", "area_percent_of_strongest": null, "kinetic_energy_and_motion": "O 96%; stretches Zn–O"}, {"frequency_cm-1": 529, "symmetry": "A1", "area_percent_of_strongest": null, "kinetic_energy_and_motion": "O 99%; stretches Zn–O"}, {"frequency_cm-1": 541, "symmetry": "B2", "area_percent_of_strongest": null, "kinetic_energy_and_motion": "O 97%; stretches Zn–O"}], "optical_modes_by_where_symmetry_allows_them": {"Raman": "10A2", "Raman and infrared": "13A1 + 9B1 + 13B2"}, "mean_electronic_permittivity": null}, "ground_state": {"method": "r²SCAN", "program": "dft", "energy_above_hull_meV_per_atom": 54, "magnetic_order": "none"}, "notes_on_the_results": {"notes": ["In r²SCAN the crystal has almost no gap, so any laser would be in resonance.", "In r²SCAN the least direct gap is only 0.11 eV, under our limit of 0.3 eV, below which the response to a field may not be converged.", "In r²SCAN the least direct gap is only 0.11 eV, under our limit of 0.7 eV, below which a response of third order depends strongly on the gap, and may not be converged. So the lines' areas, the permittivity and any longitudinal frequency are unsettled, and nothing that rests on them counts as a value.", "Its lines under 50 cm⁻¹ aren't counted among the strongest, in the shares or in the efficiencies. They lie close to the laser's own line, and their areas go nearly as the inverse square of an unsure frequency. As calculated, and in percent of the strongest line above 50 cm⁻¹, those areas are 27 at 44 and 46 at 49 cm⁻¹.", "By the unsettled areas, the line of largest area above 50 cm⁻¹, at 420 cm⁻¹ and of symmetry A1, has an efficiency of 56197 × 10⁻⁹ per cm and steradian, and 33% of the area of all the transverse lines above 50 cm⁻¹. Together, they have 167936 × 10⁻⁹ per cm and steradian.", "In the vibration at 420 cm⁻¹, with the largest move of an atom taken as 0.1 Å, the first-order changes of length include −0.02 to +0.08 Å for Zn–O (1.96 to 1.99 Å long, and changing most at 1.97) and −0.09 to −0.08 Å for Hg–O (2.25 to 2.29 Å long, and changing most at 2.25).", "For the three strongest lines above 50 cm⁻¹ by the unsettled areas, the sites with at least 15% of the kinetic energy are: O3 (52%), O1 (22%) and O2 (21%) in the A1 line at 420 cm⁻¹; O3 (54%), O2 (22%) and O1 (16%) in the A1 line at 477 cm⁻¹; O2 (46%), O1 (23%) and O3 (20%) in the B2 line at 423 cm⁻¹. An element's sites are numbered in the structure's order.", "With a least direct gap of only 0.11 eV in r²SCAN, the Raman strengths are rough, and in our test a gap of 1.2 eV gave ZnO the wrong strongest line. They grow fast as a gap narrows, so any error in the gap shows in them, and a laser of 2.33 eV that is near the real gap, or above it, gives other strengths, by resonance."]}, "run_times": {"this_property": ["r²SCAN DFPT Γ-point phonons with their ground state, 2 runs (16 atoms): 1.8 min (200 k-points) and 5.9 min (756 k-points) on 16 vCPUs (AMD EPYC).", "r²SCAN DFPT Γ-point phonons, permittivity and Born charges with their ground state (16 atoms, 200 k-points, 1,680-point k-mesh for the density and further k-points of its own for the field's response): 12 s on one H100 GPU.", "r²SCAN DFPT Raman tensors and χ⁽²⁾ with their ground state (16 atoms, 80 k-points, 1,848-point k-mesh for the density and further k-points of its own for the field's response): 15 min on 16 vCPUs (AMD EPYC).", "Together these used 6.2 vCPU-hours and 12 s of an H100."]}}